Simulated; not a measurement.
{"formula": "NaCd2AlSe4", "space_group": "I-42m", "property": "refractive index and optical absorption", "method": {"name": "r²SCAN+rVV10 by independent particles, moved to HSE06's gap, without excitons, local fields, phonons or spin–orbit coupling", "program": "dft", "known_error": "In our tests on 54 crystals with direct gaps over 1.2 eV, it missed the refractive index measured below the gap by 3% on average, while Abbe numbers were about a quarter too high, and absorption near the edge was often only half the measured."}, "notes": ["The onsets share the error of HSE06's gap. In our tests on 150 semiconductors to which it gave 1 to 4 eV, HSE06 missed the measured gap by 0.3 eV on average, and was up to about 1 eV too narrow in ionic ones.", "The remaining notes are on the crystal's structure and ground state.", "The gap in r²SCAN+rVV10 is typically 20 to 30% too narrow, by our tests."], "caution": "Some of these results are doubtful; see the notes after them.", "values": {"refractive_index_at_long_wavelengths": 2.29, "electronic_permittivity": 5.26, "refractive_index_at_589_nm": 2.46, "refractive_index_at_589_nm_by_polarisation": {"across c": 2.46, "along c": 2.45}, "birefringence_at_long_wavelengths": 0.033, "birefringence_at_589_nm": 0.011, "abbe_number": null, "onset_of_direct_absorption_at_1_per_μm_eV": 2.5, "onset_above_band_gap_eV": 0.14, "onset_of_direct_absorption_at_10_per_μm_eV": 3.5, "direct_absorption_at_589_nm_per_μm": 0, "efficiency_of_an_ideal_solar_cell_0.5_μm_thick_by_direct_absorption_percent": 12.6}, "structure": {"cell": {"a": 6.333, "c": 10.834}, "sites": [["Na", "2a", 0, 0, 0], ["Cd", "4d", 0, 0.5, 0.25], ["Al", "2b", 0, 0, 0.5], ["Se", "8i", 0.2228, 0.2228, 0.3801]], "relaxed_in": "r²SCAN+rVV10", "starting_structure": "a calculated one from the Alexandria database"}, "ground_state": {"method": "r²SCAN+rVV10", "program": "dft", "energy_above_hull_meV_per_atom": 14, "magnetic_order": "none"}, "notes_on_the_results": {"notes": ["Every transition is moved up by 0.48 eV, which makes the least direct gap 2.36 eV, as in HSE06. That is also its band gap.", "The transition across r²SCAN+rVV10's least direct gap, at Γ, is allowed: its Kane energy 2|p|²/m is 3.04 eV, as a mean over polarisations (0.00 across c and 9.1 along c).", "Some polarisation reaches 1 per μm at 2.38 eV, and at 2.59 eV all of them do, a spread of 0.21 eV. By axis, it is first reached at 2.59 eV across c and 2.38 eV along c.", "Up to 9 eV, the mean ε₂, smoothed by 0.1 eV, has peaks of 6.0 at 4.8 eV, 7.5 at 6.0 eV and 7.8 at 7.6 eV.", "The mean index rises by 0.1986 from 656 to 486 nm, for an Abbe number of 7.4, which doesn't count, since the crystal absorbs at or near those wavelengths.", "Sunlight (AM1.5G) offers 8.1 mA/cm² above the band gap of 2.36 eV, of which a film 500 nm thick on a mirror, with no reflection at its front, absorbs 6.7. With only the radiative loss of a perfect absorber with that gap, a film's efficiency would be 12.6%.", "Spin–orbit coupling, which is left out, narrows the band gap by 0.07 eV, and may move the onsets by as much."]}, "run_times": {"this_property": ["HSE06 single point with band energies (8 atoms, 75 k-points, bands at 4 k-points): 22 s on 16 vCPUs (AMD EPYC).", "r²SCAN+rVV10 single point with independent-particle optics (8 atoms, 75 k-points, 98 bands, k·p interpolation between the k-points): 41 s on 4 vCPUs (Intel Xeon).", "r²SCAN+rVV10 single point with independent-particle optics (8 atoms, 75 k-points, 1 k-point for the optics, 15 empty bands): 48 s on 4 vCPUs (Intel Xeon).", "Together these used 12 vCPU-minutes."]}}